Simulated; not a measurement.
{"formula": "Cu3VTe3S", "space_group": "R3m", "property": "point defect", "of": {"defect": "interstitial H"}, "method": {"name": "r²SCAN supercell at one k-point, searched from several starting structures in PBEsol, corrected for its size, and set against HSE06's band edges", "program": "VASP 6.6.1, with our DFT code for the band edges and the permittivity, and pydefect 0.10.1 for the correction", "known_error": "Hydrogen's levels were 0.07 eV from measured ones on average in eight semiconductors; formation energies were 0.5 eV off for Schottky and Frenkel pairs, nearly all in halides, and a like calculation of neutral oxygen vacancies was 0.8 eV off."}, "notes": ["Charges from +1 to −1 were calculated, in a supercell of 48 atoms whose images lie 9.9 Å apart. There, at one mean-value k-point, away from Γ, VASP relaxed eleven defect structures with PBEsol, and then, with r²SCAN, the best at each charge that the defect held. A relaxation stops, often at its first step in the second functional, once it is predicted to gain under 4 meV more in the first or 8 meV in the second, and that gain is counted. One that runs out of steps may have up to 50 meV left. The size correction (after Kumagai and Oba) uses a static permittivity of 9.6 to 10.3 by axis.", "H₂ is taken as no richer than at 1000 K and 1 bar, and all else is at 0 K. Steam and hydrogen's other gaseous compounds are counted only as solids at 0 K, so in a crystal that hydrogen reduces easily the true formation energy is higher.", "The remaining notes are on the crystal's structure and ground state.", "r²SCAN puts Cu's and Ag's filled d levels too high, so such a compound's gap is typically 0.6 to 1.1 eV too narrow, and can close."], "caution": "Some of these results are doubtful; see the notes after them.", "structure": {"cell": {"a": 8.055, "c": 10.308}, "sites": [["Cu", "9b", 0.1599, 0.8401, 0], ["V", "3a", 0, 0, 0.1677], ["Te", "9b", 0.1727, 0.8273, 0.2496], ["S", "3a", 0, 0, 0.9538]], "relaxed_in": "r²SCAN", "starting_structure": "a calculated one, made by putting other elements into a structure from the Materials Project or the Crystallography Open Database and relaxing it with the learned potential PET-OMat"}, "values": {"host_band_gap_eV": 1.05, "stable_charges": [1, 0, -1], "transition_levels": [{"charges": "+1/0", "above_valence_band_eV": 0.38, "below_conduction_band_eV": 0.66}, {"charges": "0/-1", "above_valence_band_eV": 0.62, "below_conduction_band_eV": 0.42}], "formation_energy_with_fermi_level_at_valence_band_top_eV": {"+1": 1.55, "0": 1.93, "-1": 2.55}, "formation_energy_with_fermi_level_in_mid_gap_eV": 1.93, "growth_for_these_energies": {"favours_the_defect": "most", "chemical_potentials_from_elements_at_0_K_eV": {"H": -0.71}, "in_equilibrium_with": ["H₂ gas at 1000 K and 1 bar"]}, "unpaired_electrons": {"+1": 0, "0": 1, "-1": 0}, "capture_of_a_carrier": {"charge_before": -1, "captures": "hole", "zero_phonon_line_eV": 0.62, "relaxation_energy_eV": 0.23, "mean_phonon_energy_meV": 88, "huang_rhys_factor": null, "classical_barrier_to_nonradiative_capture_eV": 0.17, "emission_peak_if_radiative_eV": 0.4, "emission_width_at_300_K_eV": 0.34}}, "ground_state": {"method": "r²SCAN", "program": "our DFT code", "energy_above_hull_meV_per_atom": 3, "magnetic_order": "none"}, "notes_on_the_results": {"notes": ["Aligned by the mean electrostatic potential, HSE06's valence-band top lies 0.32 eV below r²SCAN's, and its conduction-band bottom 0.13 eV above r²SCAN's, whose gap is 0.60 eV with the supercell's settings. These values leave out spin–orbit coupling, which narrows the ground state's gap by 0.04 eV. Unless it is said below, a deep level stays put while those edges move, so its depth changes by that edge's shift.", "At a charge of +1, it has 1 Cu at 1.62 Å and 1 Te at 1.83 Å. At a charge of 0, with one unpaired electron and 47% of the atoms' spin on two V, one Cu and one Te, it has 1 Cu at 1.65 Å and 1 V at 1.74 Å. At a charge of −1, it has 1 V at 1.59 Å.", "At a charge of −1 the defect can capture a hole from the valence-band top, which frees 0.62 eV. The atoms then move, by 2.1 amu^½ Å in mass-weighted distance, and give 0.23 eV to phonons, so the emission peaks at 0.40 eV. By the forces that set off that motion, the phonons' mean energy is 88 meV, and so the Huang–Rhys factor is 2.6. That makes the band 0.33 eV wide at half its height in the cold, and 0.34 eV at 300 K. The two states' parabolas cross 0.17 eV up, which is the classical barrier to capture without light. Any error in HSE06's gap passes into these energies. Stiff modes rule the phonons' mean energy, and far softer ones the atoms' motion, so that Huang–Rhys factor can't be trusted. In our tests in GaN, this method's emission peaks were 0.15 to 0.9 eV too low.", "The charge 0 is stable by only 0.12 eV, which is within this method's error, so it may not be stable at all. Only its likeliest places were calculated, so a lower one may have been missed. Only the nearest neighbours are listed, so longer bonds may be left out."]}, "run_times": {"this_property": ["Our DFT code, HSE06 single point with band energies (8 atoms, 108 k-points, bands at 5 k-points): 1.9 min on 16 vCPUs (Intel Xeon).", "Our DFT code, HSE06 single point (8 atoms, 108 k-points): 52 s on 16 vCPUs (Intel Xeon).", "Our DFT code, r²SCAN single point with band energies (8 atoms, 108 k-points, bands at 4 k-points): 13 s on 4 vCPUs (Intel Xeon).", "Our DFT code, r²SCAN DFPT Γ-point phonons, permittivity and Born charges with their ground state (8 atoms, 112 k-points, 250-point k-mesh for the density and further k-points of its own for the field's response): 66 s on 16 vCPUs (AMD EPYC).", "pydefect, finite-size charge corrections, 16 runs: 2 to 4 s each on 4 vCPUs, summing to 53 s.", "Its runs, timed or not, include those on the perfect crystal, and any on an element, but not those behind its hull of competing phases."]}}